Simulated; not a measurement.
{"formula": "BaTiGe3O9", "space_group": "P-6c2", "property": "infrared spectrum", "method": {"name": "r²SCAN, from the harmonic vibrations at Γ and the Born charges", "program": "dft", "known_error": "In our tests of r²SCAN on 200 measured infrared and Raman lines of 41 crystals, half of the frequencies were within 1.6% and nine in ten within 7%, soft ones worst, but no intensity was compared with a measurement."}, "notes": ["By symmetry, the optical modes are 7A1′ + 12E″, seen in Raman spectra alone; 6A2″, seen in infrared spectra alone; 15E′, seen in both Raman and infrared spectra; and 5A1″ + 9A2′, seen in neither.", "Only a few kinds of bond are examined in naming a mode's motion, so it may also stretch others.", "The lines are at their harmonic, transverse frequencies. Stability away from Γ wasn't calculated. Intensities are areas, averaged over directions and for a mole of the formula as it's written. A relative one has the largest as 100, and is null where symmetry forbids the line. Brackets give the direction of the field that is absorbed. Only the main shares of the kinetic energy are given.", "The remaining notes are on the crystal's structure and ground state.", "In a wide-gap oxide of Ti, V, Nb, Ta, Mo or W, the gap in r²SCAN is typically 0 to 15% below the measured edge of absorption, by our tests."], "caution": "Some of these results are doubtful; see the notes after them.", "values": {"infrared_active_lines": 21, "strongest_line_cm-1": 724, "its_intensity_km_per_mol": 3242, "total_intensity_km_per_mol": 12987, "highest_polar_longitudinal_frequency_cm-1": 910, "lines": [{"frequency_cm-1": 57, "symmetry": "A2″ (∥ c)", "relative_intensity": 1, "raman_active": false, "kinetic_energy": "Ba 73%"}, {"frequency_cm-1": 59, "symmetry": "A2′", "relative_intensity": null, "raman_active": false, "kinetic_energy": "Ba 90%"}, {"frequency_cm-1": 64, "symmetry": "E″", "relative_intensity": null, "raman_active": true, "kinetic_energy": "Ba 86%"}, {"frequency_cm-1": 91, "symmetry": "E″", "relative_intensity": null, "raman_active": true, "kinetic_energy": "O 72%, Ge 25%", "motion": "turns Ge₃O₉ groups"}, {"frequency_cm-1": 94, "symmetry": "E′ (⊥ c)", "relative_intensity": 5, "raman_active": true, "kinetic_energy": "Ba 72%, Ge 18%"}, {"frequency_cm-1": 111, "symmetry": "E′ (⊥ c)", "relative_intensity": 2, "raman_active": true, "kinetic_energy": "Ge 65%, O 33%", "motion": "shifts Ge₃O₉ groups"}, {"frequency_cm-1": 119, "symmetry": "E″", "relative_intensity": null, "raman_active": true, "kinetic_energy": "O 78%, Ge 19%", "motion": "bends Ge₃O₉ groups"}, {"frequency_cm-1": 138, "symmetry": "A2″ (∥ c)", "relative_intensity": 0, "raman_active": false, "kinetic_energy": "O 94%", "motion": "bends Ge₃O₉ groups"}, {"frequency_cm-1": 146, "symmetry": "E″", "relative_intensity": null, "raman_active": true, "kinetic_energy": "O 41%, Ge 34%, Ti 24%"}, {"frequency_cm-1": 146, "symmetry": "A1″", "relative_intensity": null, "raman_active": false, "kinetic_energy": "O 64%, Ge 36%"}, {"frequency_cm-1": 148, "symmetry": "A2′", "relative_intensity": null, "raman_active": false, "kinetic_energy": "Ge 66%, O 24%", "motion": "turns Ge₃O₉ groups"}, {"frequency_cm-1": 165, "symmetry": "A1′", "relative_intensity": null, "raman_active": true, "kinetic_energy": "Ge 86%", "motion": "turns Ge₃O₉ groups"}, {"frequency_cm-1": 169, "symmetry": "E″", "relative_intensity": null, "raman_active": true, "kinetic_energy": "O 84%, Ge 15%", "motion": "bends Ge₃O₉ groups"}, {"frequency_cm-1": 182, "symmetry": "E″", "relative_intensity": null, "raman_active": true, "kinetic_energy": "O 65%, Ti 24%"}, {"frequency_cm-1": 185, "symmetry": "E′ (⊥ c)", "relative_intensity": 1, "raman_active": true, "kinetic_energy": "Ge 49%, O 40%", "motion": "bends Ge₃O₉ groups"}, {"frequency_cm-1": 203, "symmetry": "E′ (⊥ c)", "relative_intensity": 4, "raman_active": true, "kinetic_energy": "Ge 56%, O 44%", "motion": "bends Ge₃O₉ groups"}, {"frequency_cm-1": 215, "symmetry": "A2′", "relative_intensity": null, "raman_active": false, "kinetic_energy": "O 77%, Ge 19%", "motion": "bends Ge₃O₉ groups"}, {"frequency_cm-1": 237, "symmetry": "A2″ (∥ c)", "relative_intensity": 44, "raman_active": false, "kinetic_energy": "O 71%, Ti 23%", "motion": "bends Ge₃O₉ groups"}, {"frequency_cm-1": 239, "symmetry": "E′ (⊥ c)", "relative_intensity": 2, "raman_active": true, "kinetic_energy": "O 54%, Ge 33%", "motion": "bends Ge₃O₉ groups"}, {"frequency_cm-1": 239, "symmetry": "A1″", "relative_intensity": null, "raman_active": false, "kinetic_energy": "O 75%, Ge 25%", "motion": "bends Ge₃O₉ groups"}, {"frequency_cm-1": 249, "symmetry": "A1′", "relative_intensity": null, "raman_active": true, "kinetic_energy": "O 72%, Ge 28%", "motion": "bends Ge₃O₉ groups"}, {"frequency_cm-1": 267, "symmetry": "E′ (⊥ c)", "relative_intensity": 27, "raman_active": true, "kinetic_energy": "O 79%, Ge 20%", "motion": "bends Ge₃O₉ groups"}, {"frequency_cm-1": 276, "symmetry": "E″", "relative_intensity": null, "raman_active": true, "kinetic_energy": "O 64%, Ge 32%", "motion": "bends Ge₃O₉ groups"}, {"frequency_cm-1": 276, "symmetry": "A2′", "relative_intensity": null, "raman_active": false, "kinetic_energy": "Ge 48%, Ti 39%"}, {"frequency_cm-1": 339, "symmetry": "E′ (⊥ c)", "relative_intensity": 19, "raman_active": true, "kinetic_energy": "O 67%, Ti 30%", "motion": "bends Ge₃O₉ groups"}, {"frequency_cm-1": 340, "symmetry": "A1″", "relative_intensity": null, "raman_active": false, "kinetic_energy": "O 89%", "motion": "bends Ge₃O₉ groups"}, {"frequency_cm-1": 350, "symmetry": "E″", "relative_intensity": null, "raman_active": true, "kinetic_energy": "O 85%", "motion": "bends Ge₃O₉ groups"}, {"frequency_cm-1": 351, "symmetry": "A2″ (∥ c)", "relative_intensity": 7, "raman_active": false, "kinetic_energy": "O 56%, Ti 39%"}, {"frequency_cm-1": 379, "symmetry": "E′ (⊥ c)", "relative_intensity": 6, "raman_active": true, "kinetic_energy": "O 95%", "motion": "bends Ge₃O₉ groups"}, {"frequency_cm-1": 379, "symmetry": "A1′", "relative_intensity": null, "raman_active": true, "kinetic_energy": "Ge 60%, O 40%", "motion": "bends Ge₃O₉ groups"}, {"frequency_cm-1": 403, "symmetry": "E″", "relative_intensity": null, "raman_active": true, "kinetic_energy": "O 82%, Ge 17%", "motion": "bends Ge₃O₉ groups"}, {"frequency_cm-1": 415, "symmetry": "A2′", "relative_intensity": null, "raman_active": false, "kinetic_energy": "O 84%", "motion": "bends Ge₃O₉ groups"}, {"frequency_cm-1": 419, "symmetry": "E′ (⊥ c)", "relative_intensity": 34, "raman_active": true, "kinetic_energy": "O 64%, Ti 30%", "motion": "stretches Ti–O"}, {"frequency_cm-1": 441, "symmetry": "E″", "relative_intensity": null, "raman_active": true, "kinetic_energy": "O 50%, Ti 33%, Ge 17%", "motion": "bends Ge₃O₉ groups"}, {"frequency_cm-1": 454, "symmetry": "A2′", "relative_intensity": null, "raman_active": false, "kinetic_energy": "Ti 42%, O 32%, Ge 26%"}, {"frequency_cm-1": 455, "symmetry": "A2″ (∥ c)", "relative_intensity": 4, "raman_active": false, "kinetic_energy": "O 61%, Ti 21%, Ge 18%", "motion": "bends Ge₃O₉ groups"}, {"frequency_cm-1": 486, "symmetry": "A1′", "relative_intensity": null, "raman_active": true, "kinetic_energy": "O 93%", "motion": "bends Ge₃O₉ groups"}, {"frequency_cm-1": 499, "symmetry": "A1″", "relative_intensity": null, "raman_active": false, "kinetic_energy": "O 87%", "motion": "bends Ge₃O₉ groups"}, {"frequency_cm-1": 503, "symmetry": "A1′", "relative_intensity": null, "raman_active": true, "kinetic_energy": "O 96%", "motion": "stretches Ge–O symmetrically"}, {"frequency_cm-1": 504, "symmetry": "A2′", "relative_intensity": null, "raman_active": false, "kinetic_energy": "O 87%", "motion": "stretches Ge–O symmetrically"}, {"frequency_cm-1": 535, "symmetry": "E′ (⊥ c)", "relative_intensity": 4, "raman_active": true, "kinetic_energy": "O 61%, Ge 39%", "motion": "stretches Ge–O"}, {"frequency_cm-1": 541, "symmetry": "E′ (⊥ c)", "relative_intensity": 39, "raman_active": true, "kinetic_energy": "O 58%, Ge 39%", "motion": "stretches Ge–O"}, {"frequency_cm-1": 724, "symmetry": "A2″ (∥ c)", "relative_intensity": 100, "raman_active": false, "kinetic_energy": "O 81%, Ge 19%", "motion": "stretches Ge–O antisymmetrically"}, {"frequency_cm-1": 754, "symmetry": "E′ (⊥ c)", "relative_intensity": 86, "raman_active": true, "kinetic_energy": "O 88%", "motion": "stretches Ge–O"}, {"frequency_cm-1": 757, "symmetry": "E″", "relative_intensity": null, "raman_active": true, "kinetic_energy": "O 84%, Ge 16%", "motion": "stretches Ge–O antisymmetrically"}, {"frequency_cm-1": 777, "symmetry": "E′ (⊥ c)", "relative_intensity": 7, "raman_active": true, "kinetic_energy": "O 89%", "motion": "stretches Ge–O"}, {"frequency_cm-1": 788, "symmetry": "E″", "relative_intensity": null, "raman_active": true, "kinetic_energy": "O 86%", "motion": "stretches Ge–O antisymmetrically"}, {"frequency_cm-1": 814, "symmetry": "A2′", "relative_intensity": null, "raman_active": false, "kinetic_energy": "O 91%", "motion": "stretches Ge–O antisymmetrically"}, {"frequency_cm-1": 818, "symmetry": "A1′", "relative_intensity": null, "raman_active": true, "kinetic_energy": "O 91%", "motion": "stretches Ge–O antisymmetrically"}, {"frequency_cm-1": 864, "symmetry": "A2′", "relative_intensity": null, "raman_active": false, "kinetic_energy": "O 89%", "motion": "stretches Ge–O"}, {"frequency_cm-1": 890, "symmetry": "E′ (⊥ c)", "relative_intensity": 8, "raman_active": true, "kinetic_energy": "O 97%", "motion": "stretches Ge–O"}, {"frequency_cm-1": 897, "symmetry": "E′ (⊥ c)", "relative_intensity": 0, "raman_active": true, "kinetic_energy": "O 96%", "motion": "stretches Ge–O"}, {"frequency_cm-1": 910, "symmetry": "A1′", "relative_intensity": null, "raman_active": true, "kinetic_energy": "O 94%", "motion": "stretches Ge–O"}, {"frequency_cm-1": 934, "symmetry": "A1″", "relative_intensity": null, "raman_active": false, "kinetic_energy": "O 86%", "motion": "stretches Ge–O antisymmetrically"}]}, "structure": {"cell": {"a": 6.825, "c": 10.201}, "sites": [["Ba", "2a", 0, 0, 0], ["Ti", "2c", "1/3", "2/3", 0], ["Ge", "6k", 0.4448, 0.0329, 0.25], ["O", "6k", 0.3929, 0.2634, 0.25], ["O", "12l", 0.1088, 0.4199, 0.1078]], "relaxed_in": "r²SCAN", "starting_structure": "a calculated one from the Materials Project"}, "ground_state": {"method": "r²SCAN", "program": "dft", "energy_above_hull_meV_per_atom": 19, "magnetic_order": "none"}, "notes_on_the_results": {"notes": ["The second strongest line, at 754 cm⁻¹, is 86% as strong as the strongest, so a small error could make them change places.", "The Born charges, as means over directions and each element's atoms, are 2.77 for Ba, 5.55 for Ti, 3.60 for Ge and −2.13 for O. A line's dipole needn't follow from the mean Born charges, since their principal values run from −3.79 to −1.19 for O."]}, "run_times": {"this_property": ["r²SCAN DFPT Γ-point phonons, permittivity and Born charges with their ground state (28 atoms, 48 k-points, further k-points of its own for the field's response): 98 s on 16 vCPUs (AMD EPYC)."]}}